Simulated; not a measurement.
{"material": "amorphous SiO₂/largely crystalline HfO₂ with an oxide layer of 50% Sc and 50% V", "family": "dipole layers between amorphous silica and largely crystalline hafnia", "design": {"dopant": "Sc", "codopant": "V", "share": 50}, "added_cations_1e14_per_cm2": {"Sc": 3.63, "V": 3.63}, "method": "Learned potentials made this structure. NEP89 quenched the two films, and PET-MAD relaxed them, and then, with every mass set to 25 u, melted the middle of the stack at 5000 K, held it at 3200 K for 4.5 ps, cooled it to 1400 K in 9 ps and then to 100 K, and relaxed it. r²SCAN at 500 eV (PAW, Γ point, dipole correction) then relaxed it for up to 12 steps, towards 0.12 eV/Å. Atoms tagged 0 stayed where the potentials put them, and those tagged 2 moved as one body. The undoped stacks' and crystalline oxides' values were calculated beforehand in the DFT code, with the same PAW files. A threshold shift is the vacuum step of a blank, which is the same stack with a layer of HfO₂, less this stack's.", "check_against_measurements": "This method missed its check: for six elements, differences between mean shifts were 0.32 V off, where 0.25 was allowed and predicting no change gives 0.44. That supports a large change's direction, and not its size. The other quantities are unchecked. Measured with Sc alone, in other stacks: −0.05 V for a whole film of its oxide, with fixed charge taken out (Adachi et al., ECS Transactions 11(4), 157, 2007). No measured shift was compared for V.", "limits": "There is no silicon channel, gate metal or fixed charge, and the layer was put at the interface by hand. The potentials have no explicit long-range electrostatics. PET-MAD's energies favour large dipoles more than r²SCAN's do, so it probably exaggerates differences between layers. The slab's free faces can set its gap. The melt's height is fixed by an assumed volume for each oxide, which the added thickness mostly repeats.", "note": "This is one small glass. Its step scatters from glass to glass by 0.6 to 1.2 V, depending on the layer, so only the mean of many is a prediction. A state's shares are as the DFT code divides it among the atoms, and another division would give other shares.", "zero_of_the_shifts": "The blank only adds HfO₂ to HfO₂, which should shift nothing, yet its vacuum step lies 0.26 ± 0.05 V from that of the stack with no layer, for an unknown cause. So the zero of these shifts is unsure by about that much, and those from the blank were mostly more negative than the measured ones. This layer's mean shift is negative from the blank and positive from the stack with no layer, so the calculation doesn't show which way it moves a threshold.", "threshold_shift_of_all_cells_V": {"mean": -0.174, "standard_error": 0.071, "cells": 126, "mean_from_the_stack_with_no_layer": 0.092}, "r2SCAN": {"vacuum_step_hafnia_less_silica_eV": -1.728, "slab_gap_eV": 2.357, "highest_filled_state_shares": {"Si": 0.03, "O": 0.95, "Hf": 0.0, "Sc": 0.01, "V": 0.0}, "lowest_empty_state_shares": {"Si": 0.01, "O": 0.27, "Hf": 0.01, "Sc": 0.0, "V": 0.71}, "threshold_shift_V": 1.107, "largest_force_left_eV_per_angstrom": 0.115, "dopants": {"Sc": {"effective_coordination_number": 5.1, "oxygen_bond_angstrom": 2.083, "share_of_its_oxygens_on_Si": 0.39, "share_of_its_oxygens_on_Hf": 0.61}, "V": {"effective_coordination_number": 3.8, "oxygen_bond_angstrom": 1.71, "share_of_its_oxygens_on_Si": 0.38, "share_of_its_oxygens_on_Hf": 0.44}}, "Si_O_Si_bridges": 37, "oxygens_on_one_Si": 22, "O_O_bonds": 0}, "structure_from_the_learned_potentials": {"cell_angstrom": [10.5, 10.5, 30.0], "elements": "Si O O Si Si O O O O Si O O O Si O Si O Si O O O O Si O Si Si Si Si O O Si O O O Si Si Si Si O O O O Si O O O Si O O O O O O O O Si O O O O O O O O O Si O Si O Si O Si O O O Hf O O Hf O Hf Hf Hf O O Hf Hf O Hf O O O Hf O Hf O O O O O Hf Hf O O Hf O Hf O O O O O O Hf Hf O O Hf O O O O O Hf O Hf O O O Hf O Hf O O O Hf Hf O O Hf O O O O O Sc O O O O V O O O O Sc Sc O O Sc O V O O V O O V", "tags": "011110101110101011011100011100110011010010000101001111111101111000100001212211212121211222211211112122212211112111122122121122222212211212112121111111111111111111111111", "positions_angstrom": [[6.169, 8.598, 8.763], [8.936, 8.372, 15.848], [0.19, 1.35, 12.733], [10.059, 2.784, 12.053], [7.263, 6.478, 12.109], [3.147, 6.063, 7.004], [1.003, 7.115, 11.622], [7.966, 6.501, 6.261], [5.378, 8.175, 10.096], [5.279, 4.466, 19.66], [8.349, 3.768, 17.205], [3.481, 0.656, 8.424], [7.943, 4.306, 14.704], [1.668, 5.991, 7.694], [6.038, 7.462, 12.455], [1.436, 3.488, 6.395], [3.697, 8.145, 18.512], [2.791, 9.852, 11.815], [7.749, 8.847, 8.954], [0.039, 7.284, 14.19], [5.045, 1.305, 10.421], [2.297, 9.077, 10.445], [9.06, 3.06, 6.741], [9.16, 4.525, 7.385], [2.323, 1.757, 8.611], [1.15, 4.143, 14.333], [5.484, 4.167, 12.605], [1.281, 7.823, 10.164], [2.502, 4.258, 5.382], [5.231, 5.897, 5.604], [8.843, 7.866, 9.643], [0.334, 3.962, 12.916], [0.892, 1.212, 9.133], [1.892, 6.64, 9.174], [5.625, 8.765, 11.606], [0.72, 5.802, 16.801], [6.396, 6.218, 6.748], [3.441, 9.69, 17.982], [6.425, 4.864, 7.685], [9.197, 1.808, 7.774], [8.178, 6.456, 13.429], [5.918, 7.503, 7.604], [6.14, 3.351, 7.108], [2.119, 2.193, 7.059], [5.834, 2.175, 8.178], [2.905, 2.767, 9.753], [3.899, 4.96, 6.031], [1.895, 9.966, 17.785], [10.445, 3.09, 5.8], [4.702, 3.563, 6.359], [4.253, 9.339, 12.204], [2.851, 0.998, 11.732], [10.337, 8.511, 9.81], [2.527, 4.934, 14.405], [6.618, 4.994, 11.769], [3.769, 2.141, 10.994], [4.264, 3.446, 11.808], [10.093, 2.974, 10.441], [7.493, 2.953, 6.226], [4.932, 5.213, 13.686], [8.18, 7.079, 10.905], [8.974, 0.736, 10.158], [4.645, 9.699, 16.871], [9.209, 6.753, 8.592], [0.376, 6.528, 6.774], [5.028, 0.92, 8.842], [6.775, 9.865, 11.613], [9.854, 1.72, 9.256], [5.696, 10.062, 8.342], [9.309, 6.097, 7.144], [1.32, 4.409, 7.755], [4.017, 5.208, 15.038], [7.312, 10.167, 22.8], [9.628, 9.101, 12.429], [2.058, 2.432, 24.566], [5.562, 3.803, 23.091], [0.176, 4.969, 15.393], [6.971, 6.294, 16.237], [3.814, 6.387, 24.194], [10.06, 2.797, 18.587], [2.062, 3.802, 23.093], [7.357, 8.171, 20.271], [9.061, 9.053, 23.093], [5.472, 8.52, 20.979], [5.564, 5.241, 24.617], [7.512, 1.554, 20.683], [2.396, 4.884, 19.453], [7.31, 7.641, 22.609], [0.314, 6.388, 24.194], [0.309, 7.64, 22.609], [9.062, 7.683, 24.566], [4.315, 5.8, 19.775], [10.498, 7.033, 20.514], [5.563, 10.492, 24.616], [5.443, 7.735, 16.72], [2.056, 9.036, 20.923], [7.427, 10.122, 19.924], [9.31, 8.772, 20.982], [2.059, 7.682, 24.568], [1.808, 4.913, 17.575], [2.061, 9.052, 23.095], [7.313, 6.388, 24.193], [3.806, 7.64, 22.61], [7.22, 1.839, 18.7], [0.312, 1.139, 24.191], [0.312, 10.166, 22.803], [0.222, 2.666, 20.465], [9.708, 5.921, 17.427], [9.558, 0.973, 20.651], [4.07, 0.3, 19.018], [0.308, 2.39, 22.607], [9.922, 0.134, 18.033], [4.626, 4.118, 16.045], [8.783, 6.327, 15.251], [8.847, 4.657, 18.923], [9.062, 10.491, 24.617], [3.805, 2.39, 22.607], [8.755, 1.761, 17.348], [0.313, 4.917, 22.804], [2.062, 10.49, 24.617], [2.032, 6.474, 20.585], [5.559, 2.433, 24.562], [2.142, 3.506, 20.929], [3.613, 7.781, 20.488], [2.064, 5.24, 24.618], [3.812, 1.139, 24.192], [9.059, 2.433, 24.562], [3.812, 4.916, 22.803], [5.559, 7.683, 24.565], [9.062, 3.804, 23.091], [0.614, 10.384, 15.258], [7.312, 1.14, 24.19], [3.811, 10.166, 22.803], [0.238, 4.967, 19.834], [1.217, 7.274, 16.49], [5.561, 9.054, 23.092], [3.717, 1.802, 20.46], [7.307, 2.392, 22.606], [5.538, 1.178, 20.823], [0.347, 10.116, 19.775], [9.063, 5.242, 24.617], [8.791, 3.477, 20.831], [7.313, 4.919, 22.801], [6.52, 8.257, 18.411], [8.548, 2.451, 12.597], [6.514, 4.297, 16.586], [6.141, 2.875, 13.377], [8.019, 0.113, 14.109], [0.246, 8.191, 18.956], [8.548, 6.447, 20.013], [0.345, 1.317, 14.517], [6.519, 4.733, 18.67], [7.523, 0.017, 16.823], [1.808, 9.367, 13.024], [6.314, 8.689, 15.152], [6.152, 10.467, 18.438], [0.344, 8.97, 16.926], [6.973, 2.243, 15.773], [4.052, 3.404, 19.159], [8.431, 0.218, 11.96], [5.723, 3.812, 21.028], [7.714, 9.576, 15.393], [9.45, 1.977, 15.274], [1.492, 2.607, 14.853], [0.446, 8.212, 12.896], [1.68, 1.162, 20.148], [4.107, 6.645, 15.786], [7.618, 2.731, 14.289]]}, "structure_after_r2SCAN": {"cell_angstrom": [10.5, 10.5, 30.0], "elements": "Si O O Si Si O O O O Si O O O Si O Si O Si O O O O Si O Si Si Si Si O O Si O O O Si Si Si Si O O O O Si O O O Si O O O O O O O O Si O O O O O O O O O Si O Si O Si O Si O O O Hf O O Hf O Hf Hf Hf O O Hf Hf O Hf O O O Hf O Hf O O O O O Hf Hf O O Hf O Hf O O O O O O Hf Hf O O Hf O O O O O Hf O Hf O O O Hf O Hf O O O Hf Hf O O Hf O O O O O Sc O O O O V O O O O Sc Sc O O Sc O V O O V O O V", "tags": "011110101110101011011100011100110011010010000101001111111101111000100001212211212121211222211211112122212211112111122122121122222212211212112121111111111111111111111111", "positions_angstrom": [[6.169, 8.598, 8.763], [8.913, 8.37, 15.766], [0.16, 1.342, 12.719], [10.049, 2.781, 12.028], [7.238, 6.462, 12.078], [3.147, 6.063, 7.004], [0.987, 7.109, 11.604], [7.966, 6.501, 6.261], [5.374, 8.177, 10.093], [5.222, 4.422, 19.611], [8.319, 3.719, 17.185], [3.481, 0.656, 8.424], [7.972, 4.252, 14.685], [1.668, 5.991, 7.694], [6.031, 7.46, 12.444], [1.436, 3.488, 6.395], [3.672, 8.132, 18.481], [2.773, 9.842, 11.803], [7.749, 8.847, 8.954], [0.032, 7.236, 14.166], [5.033, 1.304, 10.422], [2.297, 9.073, 10.428], [9.06, 3.06, 6.741], [9.16, 4.525, 7.385], [2.323, 1.757, 8.611], [1.153, 4.12, 14.295], [5.466, 4.154, 12.587], [1.276, 7.826, 10.151], [2.502, 4.258, 5.382], [5.231, 5.897, 5.604], [8.839, 7.866, 9.64], [0.345, 3.954, 12.877], [0.892, 1.212, 9.133], [1.892, 6.64, 9.174], [5.611, 8.765, 11.603], [0.695, 5.768, 16.758], [6.396, 6.218, 6.748], [3.421, 9.667, 17.928], [6.425, 4.864, 7.685], [9.197, 1.808, 7.774], [8.154, 6.417, 13.399], [5.918, 7.503, 7.604], [6.14, 3.351, 7.108], [2.119, 2.193, 7.059], [5.834, 2.175, 8.178], [2.908, 2.772, 9.744], [3.899, 4.96, 6.031], [1.874, 9.925, 17.729], [10.445, 3.09, 5.8], [4.702, 3.563, 6.359], [4.234, 9.334, 12.204], [2.822, 0.986, 11.713], [10.333, 8.512, 9.806], [2.521, 4.925, 14.349], [6.575, 4.987, 11.727], [3.751, 2.13, 10.991], [4.23, 3.428, 11.825], [10.081, 2.98, 10.419], [7.493, 2.953, 6.226], [4.948, 5.194, 13.688], [8.162, 7.06, 10.883], [8.985, 0.722, 10.153], [4.642, 9.67, 16.83], [9.209, 6.753, 8.592], [0.376, 6.528, 6.774], [5.028, 0.92, 8.842], [6.753, 9.869, 11.618], [9.854, 1.72, 9.256], [5.696, 10.062, 8.342], [9.309, 6.097, 7.144], [1.32, 4.409, 7.755], [3.996, 5.195, 15.013], [7.258, 10.107, 22.764], [9.579, 9.06, 12.431], [2.004, 2.372, 24.53], [5.508, 3.743, 23.054], [0.17, 4.92, 15.358], [6.946, 6.253, 16.186], [3.76, 6.327, 24.157], [10.027, 2.742, 18.553], [2.008, 3.742, 23.057], [7.312, 8.118, 20.215], [9.007, 8.994, 23.057], [5.434, 8.439, 20.939], [5.511, 5.182, 24.581], [7.449, 1.499, 20.647], [2.346, 4.833, 19.418], [7.256, 7.582, 22.573], [0.26, 6.328, 24.157], [0.255, 7.58, 22.573], [9.008, 7.623, 24.53], [4.27, 5.764, 19.733], [10.468, 6.988, 20.471], [5.51, 10.432, 24.58], [5.435, 7.708, 16.656], [2.012, 8.984, 20.889], [7.35, 10.068, 19.902], [9.268, 8.716, 20.938], [2.005, 7.622, 24.532], [1.789, 4.893, 17.537], [2.007, 8.992, 23.058], [7.26, 6.328, 24.156], [3.753, 7.58, 22.574], [7.175, 1.773, 18.657], [0.258, 1.079, 24.155], [0.258, 10.106, 22.767], [0.176, 2.612, 20.429], [9.685, 5.877, 17.385], [9.499, 0.922, 20.614], [4.04, 0.279, 18.966], [0.254, 2.33, 22.571], [9.875, 0.07, 17.997], [4.585, 4.106, 16.032], [8.764, 6.299, 15.212], [8.816, 4.617, 18.891], [9.008, 10.432, 24.58], [3.751, 2.33, 22.571], [8.731, 1.722, 17.316], [0.26, 4.858, 22.768], [2.009, 10.431, 24.581], [1.989, 6.429, 20.539], [5.505, 2.373, 24.526], [2.095, 3.447, 20.895], [3.57, 7.728, 20.443], [2.011, 5.18, 24.582], [3.758, 1.079, 24.155], [9.005, 2.373, 24.526], [3.758, 4.857, 22.767], [5.506, 7.623, 24.529], [9.008, 3.744, 23.055], [0.638, 10.363, 15.233], [7.259, 1.08, 24.153], [3.757, 10.106, 22.767], [0.208, 4.908, 19.797], [1.182, 7.24, 16.439], [5.507, 8.994, 23.056], [3.669, 1.76, 20.413], [7.254, 2.332, 22.57], [5.476, 1.131, 20.816], [0.29, 10.064, 19.747], [9.009, 5.182, 24.58], [8.744, 3.428, 20.793], [7.259, 4.859, 22.765], [6.499, 8.194, 18.357], [8.539, 2.464, 12.568], [6.483, 4.241, 16.542], [6.138, 2.86, 13.347], [7.993, 0.175, 14.087], [0.227, 8.141, 18.916], [8.519, 6.401, 19.962], [0.346, 1.294, 14.498], [6.47, 4.679, 18.631], [7.494, -0.033, 16.778], [1.765, 9.362, 12.993], [6.296, 8.686, 15.079], [6.117, 10.422, 18.383], [0.319, 8.936, 16.887], [6.945, 2.205, 15.743], [4.005, 3.361, 19.117], [8.421, 0.21, 11.944], [5.66, 3.782, 20.991], [7.693, 9.574, 15.326], [9.458, 1.95, 15.266], [1.491, 2.583, 14.818], [0.417, 8.186, 12.883], [1.625, 1.105, 20.114], [4.07, 6.636, 15.755], [7.607, 2.689, 14.258]]}, "run_times": ["melt and quench of 2 cells with the learned potential PET-MAD, 64 runs (168 atoms): 1,994 to 5,073 s each on 4 vCPUs (AMD EPYC, Intel Xeon).", "r²SCAN relaxation, 128 runs (168 atoms): 128 to 999 s each on 16 vCPUs (AMD EPYC, Intel Xeon).", "HSE06 single point, 4 runs (168 atoms): 721 to 1,553 s each on 16 vCPUs (AMD EPYC, Intel Xeon)."]}